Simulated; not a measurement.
{"formula": "Er2ZrS5", "space_group": "Pnma", "property": "band gap under pressure", "method": {"name": "r²SCAN, from cells of slightly less and more volume with the shape and atoms relaxed, at 0 K", "program": "our DFT code", "known_error": "In our tests of r²SCAN on nine mostly stiff crystals without moments, the gap's dE/d ln V was on average 1.0 eV from the measured one and its dE/dP 7 meV per GPa, though a soft crystal's error per GPa can be many times that; none of those tests used our PAW files with 4f in the core."}, "notes": ["With 4f held in the core, the band edges are those of the other electrons, and the real crystal may have a 4f level between them.", "The remaining notes are on the crystal's structure and ground state.", "Er is calculated as trivalent, with its 4f electrons held in the core, so their moment and levels are left out. Its PAW file is pslibrary's, regenerated with an added f projector that was set by agreement with VASP.", "The gap in r²SCAN is typically 20 to 30% too narrow, by our tests."], "structure": {"cell": {"a": 11.552, "b": 7.673, "c": 7.215}, "sites": [["Er", "8d", 0.1797, 0.003, 0.0178], ["Zr", "4c", 0.4946, 0.25, 0.0783], ["S", "4c", 0.2088, 0.25, 0.3058], ["S", "4c", 0.3186, 0.25, 0.828], ["S", "4c", 0.4976, 0.25, 0.4508], ["S", "8d", 0.0971, 0.037, 0.6594]], "relaxed_in": "r²SCAN", "starting_structure": "a calculated one from the Materials Project"}, "values": {"gap_slope_with_pressure_meV_per_GPa": -15.6, "gap_slope_with_log_volume_eV": 1.45, "least_direct_gap_slope_with_log_volume_eV": 1.45, "hydrostatic_bulk_modulus_GPa": 92.8}, "ground_state": {"method": "r²SCAN", "program": "our DFT code", "energy_above_hull_meV_per_atom": 11, "band_gap_eV": 1.59, "magnetic_order_without_4f_moments": "none"}, "notes_on_the_results": {"notes": ["With 2% less and more volume (steps of 0.02 in ln V), and the shape and atoms relaxed, the pressure changes by +1.93 and −1.78 GPa, which is a bulk modulus of 92.8 GPa. Each 1% of volume changes a by 0.40%, b by 0.26% and c by 0.34%.", "The r²SCAN gap changes by −30 meV when squeezed and by +28 meV when stretched, so dE/d ln V is 1.45 eV and dE/dP is −15.6 meV per GPa.", "The gap stays direct, so the least direct gap has nearly the same slope."]}, "run_times": {"this_property": ["Our DFT code, r²SCAN relaxation in a fixed cell, 6 runs (32 atoms, 72 k-points): from 22 s (1 step) to 1.8 min (4 steps) on 16 vCPUs, summing to 4.2 min.", "Our DFT code, r²SCAN single point with band energies, 3 runs (32 atoms, 18 k-points, bands at 33 k-points): 13 to 20 s each on 16 vCPUs (AMD EPYC), summing to 47 s.", "Together these used 80 vCPU-minutes."]}}